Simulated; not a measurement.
{"property": "core-level binding energies and their shifts (XPS)", "surface": "Ru(0001), with a quarter layer of O in hcp hollows (2×2)", "species": "H2 (hydrogen), adsorbed whole. 2 of its H are each bonded to 1 Ru of the surface.", "structure_from": "r²SCAN+rVV10 in our DFT code relaxed it, after a search with a learned potential. It's the lowest structure found in which the adsorbate stays whole, and its reactions, which may lead lower, weren't searched for. In that functional it lies at -0.70 eV from the clean slab and the free adsorbate.", "series": ["Core levels after adsorption of light diatomic gases on Ru(0001), with a quarter layer of O in hcp hollows (2×2), changing the molecule", "Core levels after adsorption of H2 on metals with adsorbed O, changing the metal, with its usual cover of O", "Core levels after adsorption of H2 on the metals, nitrides and oxides that meet in selective deposition, changing the surface", "Core levels after adsorption of H2 on Ru(0001), changing how the surface is ended"], "slab": "The slab was cut from the bulk crystal, with 4 atomic layers. The lowest 2 are held at the bulk's places. Here its cell has 64 Ru, 4 O and 2 H in all, on 1.01 nm², which makes 0.99 of the added species per nm².", "definition": "A binding energy is the energy that takes one electron out of that atom's core shell, with the other electrons relaxed and the nuclei held, as in the main line of an X-ray photoelectron spectrum (XPS). It counts from the Fermi level. For a shift from a gas, the clean face's work function is added. A shift is this line less the other, so that a positive one is a higher binding energy. Its initial-state part is the change in the depth of the shell's Kohn–Sham level without a hole, and its final-state part is the rest, which is negative where the hole is better screened. Satellites, multiplets and vibrations are left out.", "method": "Plane-wave PAW DFT in VASP 6.6.1, in r²SCAN, RPBE and PBEsol, all on that one structure, with a cutoff of 450 eV, real-space projectors, Gaussian smearing of 0.15 eV, a shifted 3×3 mesh, and the Coulomb kernel cut off across the vacuum. The PAW files are Ru, O and H. Each energy is the difference of two self-consistent total energies, with and without the hole (ΔSCF). The hole is spherical and has no spin, and the rest of the core is frozen. The runs have no spin. The electron goes to the Fermi level. Our own classical correction, for a charge and its mirror image with the calculated dipole, takes out the repulsion of the hole's periodic images. Charges are Bader's, from critic2, and count the hole's own. They're only a rough guide to a shift, since a hole makes its atom's basin swell, and the border between two atoms of one element moves easily. So a species' gain of Bader electrons overstates what the hole draws from the slab, most of all where its atom is bonded to the surface. A bond here is a distance within about 0.4 Å of the sum of two covalent radii.", "scale": "The calculation gives only differences, so each functional is made to match one measured line of each element, which no shift depends on: Ru 3d5/2 at 280 eV from the Fermi level in ruthenium (as given by the X-Ray Data Booklet).", "known_errors": "Our lab check was on faces of metals, clean and with atoms or small molecules. r²SCAN missed 19 measured shifts of the substrate's own top atoms by 0.07 eV on average, or 20% of their mean size (RPBE by 0.06 eV and PBEsol by 0.06 eV), and by 0.1 at most, and had the right sign in 15 of the 15 of 0.2 eV or more. It missed 34 binding energies by 0.20 eV on average, or 0.05% (RPBE by 0.26 eV and PBEsol by 0.27 eV), and by 0.7 at most. In a change of those from one species or surface to another it missed by 0.29 eV, or 23% of the changes' mean size. That met our own marks. On the molecules by which we chose the PAW files, r²SCAN's shifts differed on average from those of all-electron PySCF, whose whole core relaxes, by 0.34 eV for Ru (5%; 3 molecules; 0.07 eV in the final-state part alone). In tests on Al, Cu or Ru, a line moved by 0.02 eV on average and 0.07 at most with the holes twice as far apart, at the same coverage (6 holes, in PBEsol); by 0.01 eV on average and 0.02 at most with a finer k-mesh (6 holes, in PBEsol); by 0.04 eV on average and 0.14 at most with a cutoff of 600 eV and exact projectors (6 holes, in r²SCAN). At the top of a tall species the holes' distance moved one by 0.11 eV. No thicker slab of a metal was tested. No shift of a surface species from a free molecule was checked against measurements, and such a one also has the error of the face's vacuum level. The lines are for this coverage, and include the field of the species in the other cells. In three PBEsol tests outside metals, a quarter of the coverage moved a line by 0.14 to 0.37 eV, or 14 to 27% of the species' change to the vacuum level. A line also depends on its structure: bonds 0.02 Å shorter moved one molecule's Hf 4f by 0.22 eV.", "doubts_on_the_structure": ["It counts as whole, but has 1 H–H bond stretched by over 18%, and so has gone part of the way to a reaction."], "substrate": {"about": "Its own lines are of a hole in a supercell of 96 atoms of the bulk crystal, at the slab's calculated lattice. The scales' crystals have lattices of their own, so even a pure metal's line can differ a little from the one that sets its scale.", "binding_energy_eV": {"Ru 3d5/2": {"r²SCAN": 279.99, "RPBE": 280.0, "PBEsol": 279.99}}, "clean_face's_work_function_eV": {"r²SCAN": 5.21, "RPBE": 5.02, "PBEsol": 5.3}, "work_function_with_the_species_in_r²SCAN_eV": 5.07}, "lines": [{"line": "Ru 3d5/2", "atom": "Ru1", "which_is": "surface Ru bonded to 2 H and 9 Ru", "atoms_like_it_with_itself": 1, "bond_lengths_ang": {"H": [1.75, 1.75], "Ru": "2.60 to 2.72"}, "height_over_the_clean_face's_outermost_heavy_atom_ang": -1.2, "binding_energy_eV": {"r²SCAN": 279.67, "RPBE": 279.7, "PBEsol": 279.69}, "shifts": [{"from": "the substrate's own line", "eV": {"r²SCAN": -0.33, "RPBE": -0.3, "PBEsol": -0.3}, "initial-state_part_in_r²SCAN_eV": -0.4, "final-state_part_in_r²SCAN_eV": 0.07}], "in_r²SCAN": {"bader_charge_without_and_with_the_hole_e": [0.01, -0.29], "correction_for_the_hole's_images_already_included_eV": 0.0}}], "agreement_of_the_functionals": {"shifts_whose_sign_they_agree_on": 1, "shifts_whose_sign_they_disagree_on": 0, "their_mean_span": "0.03 eV, or 8% of the shifts' mean size"}, "clean_face's_top_atoms'_binding_energies_in_r²SCAN_eV": ["Ru bonded to O and 9 Ru, 1.1 Å deep: 280.10", "Ru bonded to 9 Ru, 1.2 Å deep: 279.49", "Ru bonded to 12 Ru, 3.2 Å deep: 280.20"], "structure": {"about": "In Å, with z along the outward normal. The atoms with lines are numbered, and the rest of the species and the slab's nearest atoms follow.", "cell_ang": [[10.788, 0.0, 0.0], [-5.394, 9.343, 0.0], [0.0, 0.0, 19.0]], "atoms": ["Ru1 0.00 0.00 0.00", "H -0.47 0.27 1.67", "H 0.29 -0.17 1.72", "Ru 0.00 -1.59 -2.06", "Ru 1.37 0.79 -2.06", "Ru -1.39 0.80 -2.08", "Ru 1.27 -2.38 0.03", "Ru 2.70 0.09 0.03", "Ru -1.28 -2.39 0.03", "Ru 1.43 2.30 0.03", "Ru -2.71 0.09 0.03", "Ru -1.43 2.31 0.03", "O -2.71 -1.56 1.16", "O 0.00 3.12 1.16", "O 2.71 -1.57 1.16"]}, "run_times": ["the ground state of a slab in VASP, in PBEsol and then RPBE and then r²SCAN (70 atoms): 1,045 s on 16 vCPUs (AMD EPYC).", "a core hole of a slab in VASP, in PBEsol and then RPBE and then r²SCAN (70 atoms): 1,828 s on 16 vCPUs (AMD EPYC)."]}